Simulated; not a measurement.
{"formula": "Sc8Fe2In", "space_group": "Imm2", "property": "electric field gradients and quadrupole couplings", "method": {"name": "r²SCAN", "program": "dft", "known_error": "In our tests on 74 crystals, none a known magnet or with a U, 83 quadrupole couplings lay typically 10% from the measured ones, but small ones can be far off, and in four salts with nearly degenerate d orbitals Fe's Mössbauer splittings were mostly 1.6 to 3 times too large."}, "notes": ["The gradients are for atoms at rest. Vzz is the tensor's principal value of largest size. A coupling is the size of eQVzz/h, for the isotope's tabulated quadrupole moment Q (Stone, IAEA, INDC(NDS)-0833, 2021). A site's number counts its element's sites in the structure's order.", "Spin–orbit coupling is left out, which can move the gradients at and beside In. In our tests it moved some heavy elements' by next to nothing, and Bi's in Bi₂Se₃ by over half.", "The gradients are those of the magnetic state, whose order, uneven filling of the orbitals or slight distortion can give a site a gradient or an asymmetry that the structure's symmetry forbids. Where it makes a site's atoms differ, the largest is given. An NQR line leaves out the hyperfine field of that order, which would split it.", "The remaining notes are on the crystal's structure and ground state.", "r²SCAN puts the magnetic metals Cr, Fe and Co too low in energy beside many of their compounds, so one that has been made can seem unstable, most of all where that element is among its competing phases.", "r²SCAN can give a metal moments that are too large, or that the real one lacks, and can choose the wrong order."], "caution": "Some of these results are doubtful; see the notes after them.", "structure": {"cell": {"a": 4.903, "b": 14.682, "c": 6.481}, "sites": [["Sc", "2a", 0, 0, 0], ["Sc", "2b", 0, 0.5, 0.2392], ["Sc", "4d", 0, 0.1716, 0.6587], ["Sc", "4d", 0, 0.208, 0.1208], ["Sc", "4d", 0, 0.3863, 0.8001], ["Fe", "4d", 0, 0.3348, 0.4236], ["In", "2a", 0, 0, 0.4418]], "relaxed_in": "r²SCAN", "starting_structure": "a calculated one from the Alexandria database"}, "values": {"sites": {"Sc1": {"Vzz_1e21_V_per_m2": -2.07, "asymmetry": 0.09, "isotope": "45Sc", "quadrupole_coupling_size_MHz": 11.0, "highest_NQR_line_MHz": 2.36}, "Sc2": {"Vzz_1e21_V_per_m2": -3.53, "asymmetry": 0.1, "isotope": "45Sc", "quadrupole_coupling_size_MHz": 18.8, "highest_NQR_line_MHz": 4.02}, "Sc3": {"Vzz_1e21_V_per_m2": -1.9, "asymmetry": 0.19, "isotope": "45Sc", "quadrupole_coupling_size_MHz": 10.1, "highest_NQR_line_MHz": 2.15}, "Sc4": {"Vzz_1e21_V_per_m2": 3.02, "asymmetry": 0.23, "isotope": "45Sc", "quadrupole_coupling_size_MHz": 16.1, "highest_NQR_line_MHz": 3.43}, "Sc5": {"Vzz_1e21_V_per_m2": -1.84, "asymmetry": 0.17, "isotope": "45Sc", "quadrupole_coupling_size_MHz": 9.78, "highest_NQR_line_MHz": 2.09}, "Fe": {"Vzz_1e21_V_per_m2": 1.92, "asymmetry": 0.51}, "In": {"Vzz_1e21_V_per_m2": -5.13, "asymmetry": 0.33, "Vzz_axis": "at 83° to its shortest bond (to Sc)", "isotope": "115In", "quadrupole_coupling_size_MHz": 95.8, "highest_NQR_line_MHz": 15.8}}}, "ground_state": {"method": "r²SCAN", "program": "dft", "energy_above_hull_meV_per_atom": 109, "magnetic_order": "antiferromagnetic"}, "notes_on_the_results": {"notes": ["By Löwdin's projections, In's p orbital along the axis of Vzz holds 1.12 electrons, and the two across it 1.05 each on average. These counts move charge from anions to cations, so they compare only between sites with like neighbours, and to about 0.03 electron. In our tests an imbalance of under 0.2 electron followed the gradient poorly.", "At Sc1, Sc2, Sc3, Sc4, Sc5 and Fe, a coarser mesh of k-points may change the gradient by up to a quarter, or by 0.04 × 10²¹ V/m² where it is small.", "The remaining notes are on the crystal's structure and ground state.", "In its magnetic order, a distortion shifts atoms by up to 0.08 Å, which is averaged out in the structure that is given."]}, "run_times": {"this_property": ["r²SCAN single point with electric field gradients, 2 runs (22 atoms, spin-polarised): 2.7 min (192 k-points) and 4.4 min (432 k-points) on 16 vCPUs (AMD EPYC).", "r²SCAN single point (22 atoms, 192 k-points, spin-polarised): 3.0 min on 16 vCPUs (AMD EPYC).", "Together these used 2.7 vCPU-hours."]}}